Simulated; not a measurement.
{"material": "amorphous SiO₂/largely crystalline HfO₂ with an oxide layer of 75% Mo and 25% In", "family": "dipole layers between amorphous silica and largely crystalline hafnia", "design": {"dopant": "Mo", "codopant": "In", "share": 25}, "added_cations_1e14_per_cm2": {"In": 1.81, "Mo": 5.44}, "method": "Learned potentials made this structure. NEP89 quenched the two films, and PET-MAD relaxed them, and then, with every mass set to 25 u, melted the middle of the stack at 5000 K, held it at 3200 K for 4.5 ps, cooled it to 1400 K in 9 ps and then to 100 K, and relaxed it. r²SCAN at 500 eV (PAW, Γ point, dipole correction) then relaxed it for up to 12 steps, towards 0.12 eV/Å. Atoms tagged 0 stayed where the potentials put them, and those tagged 2 moved as one body. The undoped stacks' and crystalline oxides' values were calculated beforehand in the DFT code, with the same PAW files. A threshold shift is the vacuum step of a blank, which is the same stack with a layer of HfO₂, less this stack's.", "check_against_measurements": "This method missed its check: for six elements, differences between mean shifts were 0.32 V off, where 0.25 was allowed and predicting no change gives 0.44. That supports a large change's direction, and not its size. The other quantities are unchecked. No measured shift was compared for In. No measured shift was compared for Mo.", "limits": "There is no silicon channel, gate metal or fixed charge, and the layer was put at the interface by hand. The potentials have no explicit long-range electrostatics. PET-MAD's energies favour large dipoles more than r²SCAN's do, so it probably exaggerates differences between layers. The slab's free faces can set its gap. The melt's height is fixed by an assumed volume for each oxide, which the added thickness mostly repeats.", "note": "This is one small glass. Its step scatters from glass to glass by 0.6 to 1.2 V, depending on the layer, so only the mean of many is a prediction. A state's shares are as the DFT code divides it among the atoms, and another division would give other shares.", "zero_of_the_shifts": "The blank only adds HfO₂ to HfO₂, which should shift nothing, yet its vacuum step lies 0.26 ± 0.05 V from that of the stack with no layer, for an unknown cause. So the zero of these shifts is unsure by about that much, and those from the blank were mostly more negative than the measured ones.", "threshold_shift_of_all_cells_V": {"mean": -0.289, "standard_error": 0.073, "cells": 125, "mean_from_the_stack_with_no_layer": -0.028}, "left_out_of_the_mean_because": "the gap was under 0.2 eV", "r2SCAN": {"vacuum_step_hafnia_less_silica_eV": -3.559, "slab_gap_eV": 0.039, "highest_filled_state_shares": {"O": 0.95, "Si": 0.05, "Hf": 0.0, "In": 0.0, "Mo": 0.0}, "lowest_empty_state_shares": {"O": 0.33, "Si": 0.0, "Hf": 0.05, "In": 0.0, "Mo": 0.62}, "threshold_shift_V": 1.768, "largest_force_left_eV_per_angstrom": 0.112, "dopants": {"In": {"effective_coordination_number": 4.56, "oxygen_bond_angstrom": 2.094, "share_of_its_oxygens_on_Si": 0.11, "share_of_its_oxygens_on_Hf": 0.33}, "Mo": {"effective_coordination_number": 4.01, "oxygen_bond_angstrom": 1.795, "share_of_its_oxygens_on_Si": 0.07, "share_of_its_oxygens_on_Hf": 0.56}}, "Si_O_Si_bridges": 47, "oxygens_on_one_Si": 3, "O_O_bonds": 0}, "structure_from_the_learned_potentials": {"cell_angstrom": [10.5, 10.5, 30.0], "elements": "O O Si O Si O Si O O O O Si O Si O O Si O O O O O O Si O O O O Si O O O Si Si Si O O Si O O Si O Si O O Si Si O O Si O Si Si O Si Si O O O O O O O O O O O Si O O Si Si Hf O O Hf O Hf Hf O O O O O O Hf O Hf O O O O O Hf Hf O Hf Hf O O Hf Hf O O Hf Hf Hf O O Hf O Hf O O O O O O Hf Hf O O O Hf O Hf O O O O O O O O O O O O Hf O O O Hf Hf O O O O O O O O In O O O O Mo Mo O Mo O O In Mo O O O O O O Mo Mo", "tags": "11100011000100101010111111001111011110100100110001010000101110011011010122222211221222221121222212211121121121211122221212121121112111112112112111111111111111111111111111111", "positions_angstrom": [[7.078, 2.698, 10.299], [3.507, 5.756, 9.808], [0.597, 5.939, 10.592], [10.055, 2.446, 8.824], [4.059, 4.326, 5.874], [10.076, 6.903, 7.666], [3.358, 6.209, 11.363], [8.218, 1.741, 12.347], [9.13, 8.247, 5.787], [6.52, 6.773, 7.629], [8.006, 0.011, 5.719], [4.295, 8.89, 10.466], [5.602, 4.932, 5.808], [1.937, 6.441, 5.566], [1.095, 7.206, 9.62], [5.473, 0.71, 6.457], [6.131, 5.494, 12.828], [7.048, 4.171, 7.861], [7.053, 6.63, 12.095], [9.766, 10.467, 7.572], [8.898, 0.41, 10.065], [5.466, 8.153, 9.627], [3.274, 9.676, 9.467], [2.927, 0.781, 9.26], [5.059, 3.893, 9.423], [9.64, 6.375, 11.257], [3.003, 5.303, 5.028], [2.064, 6.485, 7.192], [9.085, 0.538, 11.647], [6.785, 4.028, 12.602], [2.401, 3.389, 9.311], [4.574, 5.584, 12.332], [3.913, 1.186, 6.301], [8.087, 6.477, 10.814], [6.655, 3.976, 9.4], [4.863, 9.95, 11.575], [1.804, 5.85, 11.73], [9.46, 9.825, 6.082], [7.426, 5.207, 10.093], [7.665, 1.368, 7.914], [1.809, 9.397, 5.824], [7.991, 7.704, 9.735], [6.841, 5.403, 6.806], [6.835, 9.361, 7.833], [0.545, 0.669, 17.345], [0.883, 2.909, 9.799], [6.793, 7.977, 8.688], [0.389, 10.054, 5.298], [3.007, 0.001, 5.591], [4.304, 0.976, 11.678], [3.948, 2.685, 5.582], [3.588, 4.377, 8.96], [1.074, 7.456, 8.027], [0.328, 6.162, 5.261], [9.141, 1.09, 8.588], [9.542, 6.713, 6.139], [2.841, 1.053, 12.411], [3.537, 4.511, 7.355], [4.096, 1.484, 10.167], [5.509, 1.82, 12.363], [0.337, 4.567, 9.816], [3.166, 1.264, 7.746], [1.465, 8.93, 7.386], [0.86, 2.793, 11.471], [3.541, 7.801, 11.374], [2.218, 7.992, 5.062], [0.105, 0.412, 12.153], [6.881, 2.567, 11.905], [8.254, 5.712, 6.026], [1.45, 1.183, 9.708], [6.946, 0.243, 6.963], [1.26, 1.571, 12.443], [9.825, 8.83, 24.534], [2.821, 2.332, 22.966], [8.07, 4.736, 24.961], [8.074, 0.922, 23.446], [9.819, 2.335, 22.963], [4.572, 0.922, 23.449], [4.588, 5.143, 19.596], [0.986, 3.731, 20.958], [2.822, 7.58, 22.949], [1.073, 9.974, 24.966], [2.815, 9.285, 19.263], [8.076, 9.979, 24.967], [9.823, 5.053, 23.146], [6.324, 8.831, 24.538], [6.322, 10.307, 23.157], [1.075, 6.168, 23.429], [4.431, 5.226, 17.519], [8.049, 6.422, 21.235], [4.57, 9.978, 24.972], [1.292, 8.313, 16.758], [9.828, 7.581, 22.946], [2.824, 3.586, 24.547], [6.322, 3.589, 24.542], [8.071, 2.293, 24.918], [2.832, 2.638, 20.856], [9.821, 3.587, 24.545], [9.824, 10.307, 23.151], [4.559, 3.731, 21.155], [6.346, 7.759, 20.815], [6.31, 9.078, 17.051], [4.574, 2.291, 24.922], [8.127, 3.742, 20.953], [7.949, 5.146, 19.443], [1.073, 0.921, 23.445], [7.993, 10.372, 19.605], [2.855, 3.941, 19.299], [1.073, 7.532, 24.905], [9.838, 7.72, 20.795], [1.073, 4.73, 24.963], [9.782, 2.591, 20.904], [6.361, 5.699, 14.496], [4.613, 9.085, 20.899], [6.323, 5.054, 23.141], [8.076, 7.538, 24.9], [6.318, 2.333, 22.962], [2.825, 5.051, 23.149], [2.826, 7.85, 20.838], [8.074, 6.171, 23.427], [1.062, 6.463, 21.264], [4.574, 4.735, 24.963], [9.792, 6.274, 19.342], [2.823, 8.829, 24.537], [1.064, 1.181, 21.247], [1.099, 10.42, 19.631], [1.069, 2.288, 24.919], [4.601, 6.517, 21.277], [8.26, 7.55, 14.152], [8.107, 1.204, 21.312], [6.325, 7.584, 22.948], [6.362, 9.004, 19.12], [6.261, 3.882, 19.314], [2.882, 1.176, 19.376], [1.005, 2.0, 13.966], [9.744, 1.206, 19.365], [4.576, 7.537, 24.9], [6.687, 9.688, 15.031], [6.296, 2.572, 20.858], [2.823, 10.305, 23.153], [8.04, 10.128, 17.547], [4.5, 1.202, 21.248], [4.573, 6.17, 23.428], [1.154, 5.227, 19.501], [8.313, 9.709, 12.346], [0.316, 3.08, 16.391], [2.979, 10.322, 15.656], [4.538, 8.122, 16.566], [2.975, 5.29, 15.14], [3.117, 2.833, 16.537], [9.953, 9.132, 19.152], [6.321, 6.395, 19.344], [9.924, 9.254, 17.019], [9.553, 9.803, 15.015], [2.732, 7.947, 14.322], [8.305, 2.24, 16.953], [2.827, 6.472, 19.432], [9.845, 2.341, 17.6], [8.15, 9.241, 14.094], [6.262, 1.003, 19.572], [7.734, 5.961, 15.762], [9.219, 5.443, 15.202], [1.433, 5.241, 17.468], [1.812, 1.516, 15.677], [2.958, 4.623, 16.683], [7.635, 5.059, 17.285], [9.804, 3.714, 18.928], [4.796, 10.489, 17.82], [1.058, 8.973, 21.047], [8.108, 8.93, 20.992], [7.731, 7.631, 16.651], [2.876, 8.572, 15.867], [4.426, 10.486, 19.54]]}, "structure_after_r2SCAN": {"cell_angstrom": [10.5, 10.5, 30.0], "elements": "O O Si O Si O Si O O O O Si O Si O O Si O O O O O O Si O O O O Si O O O Si Si Si O O Si O O Si O Si O O Si Si O O Si O Si Si O Si Si O O O O O O O O O O O Si O O Si Si Hf O O Hf O Hf Hf O O O O O O Hf O Hf O O O O O Hf Hf O Hf Hf O O Hf Hf O O Hf Hf Hf O O Hf O Hf O O O O O O Hf Hf O O O Hf O Hf O O O O O O O O O O O O Hf O O O Hf Hf O O O O O O O O In O O O O Mo Mo O Mo O O In Mo O O O O O O Mo Mo", "tags": "11100011000100101010111111001111011110100100110001010000101110011011010122222211221222221121222212211121121121211122221212121121112111112112112111111111111111111111111111111", "positions_angstrom": [[7.044, 2.682, 10.309], [3.485, 5.777, 9.775], [0.584, 5.953, 10.576], [10.055, 2.446, 8.824], [4.059, 4.326, 5.874], [10.076, 6.903, 7.666], [3.334, 6.213, 11.328], [8.181, 1.747, 12.375], [9.13, 8.247, 5.787], [6.52, 6.773, 7.629], [8.006, 0.011, 5.719], [4.293, 8.892, 10.473], [5.602, 4.932, 5.808], [1.937, 6.441, 5.566], [1.084, 7.225, 9.627], [5.473, 0.71, 6.457], [6.092, 5.49, 12.781], [7.048, 4.171, 7.861], [7.046, 6.612, 12.086], [9.766, 10.467, 7.572], [8.89, 0.43, 10.067], [5.479, 8.166, 9.652], [3.271, 9.676, 9.48], [2.923, 0.774, 9.252], [5.05, 3.913, 9.448], [9.629, 6.351, 11.262], [3.003, 5.303, 5.028], [2.064, 6.485, 7.192], [9.055, 0.567, 11.638], [6.746, 4.02, 12.621], [2.397, 3.403, 9.328], [4.542, 5.564, 12.294], [3.913, 1.186, 6.301], [8.084, 6.46, 10.802], [6.647, 3.965, 9.393], [4.808, 9.955, 11.616], [1.791, 5.847, 11.714], [9.46, 9.825, 6.082], [7.437, 5.17, 10.111], [7.665, 1.368, 7.914], [1.809, 9.397, 5.824], [7.992, 7.688, 9.733], [6.841, 5.403, 6.806], [6.835, 9.361, 7.833], [0.414, 0.994, 17.334], [0.871, 2.918, 9.776], [6.793, 7.977, 8.688], [0.389, 10.054, 5.298], [3.007, 0.001, 5.591], [4.258, 0.985, 11.697], [3.948, 2.685, 5.582], [3.586, 4.387, 8.951], [1.074, 7.456, 8.027], [0.328, 6.162, 5.261], [9.141, 1.09, 8.588], [9.542, 6.713, 6.139], [2.792, 1.106, 12.434], [3.537, 4.511, 7.355], [4.072, 1.484, 10.186], [5.471, 1.823, 12.385], [0.347, 4.588, 9.779], [3.166, 1.264, 7.746], [1.465, 8.93, 7.386], [0.791, 2.799, 11.439], [3.538, 7.798, 11.381], [2.218, 7.992, 5.062], [0.061, 0.413, 12.175], [6.839, 2.565, 11.908], [8.254, 5.712, 6.026], [1.453, 1.19, 9.715], [6.946, 0.243, 6.963], [1.204, 1.598, 12.424], [9.613, 9.215, 24.46], [2.61, 2.718, 22.891], [7.858, 5.122, 24.887], [7.862, 1.308, 23.372], [9.608, 2.72, 22.888], [4.36, 1.308, 23.375], [4.383, 5.503, 19.536], [0.779, 4.102, 20.902], [2.61, 7.966, 22.875], [0.861, 10.36, 24.892], [2.605, 9.651, 19.217], [7.864, 10.364, 24.893], [9.612, 5.438, 23.072], [6.112, 9.216, 24.464], [6.11, 10.692, 23.083], [0.863, 6.553, 23.355], [4.244, 5.574, 17.468], [7.843, 6.799, 21.173], [4.358, 10.363, 24.898], [1.127, 8.661, 16.732], [9.616, 7.966, 22.872], [2.612, 3.971, 24.473], [6.111, 3.974, 24.468], [7.859, 2.678, 24.844], [2.622, 3.01, 20.787], [9.61, 3.972, 24.47], [9.613, 10.692, 23.076], [4.348, 4.103, 21.102], [6.16, 8.12, 20.734], [6.111, 9.364, 16.96], [4.363, 2.676, 24.848], [7.938, 4.103, 20.857], [7.736, 5.496, 19.347], [0.862, 1.307, 23.37], [7.779, 10.71, 19.511], [2.649, 4.29, 19.237], [0.861, 7.917, 24.831], [9.63, 8.078, 20.718], [0.862, 5.116, 24.888], [9.583, 2.946, 20.814], [6.252, 5.734, 14.464], [4.418, 9.47, 20.805], [6.111, 5.439, 23.067], [7.864, 7.924, 24.826], [6.107, 2.718, 22.888], [2.613, 5.436, 23.074], [2.61, 8.212, 20.76], [7.862, 6.556, 23.353], [0.86, 6.831, 21.19], [4.363, 5.12, 24.889], [9.582, 6.614, 19.277], [2.611, 9.214, 24.463], [0.865, 1.553, 21.165], [0.894, 10.764, 19.558], [0.857, 2.673, 24.845], [4.39, 6.904, 21.208], [7.937, 7.746, 14.188], [7.885, 1.576, 21.231], [6.113, 7.969, 22.874], [6.208, 9.342, 19.06], [6.039, 4.225, 19.258], [2.714, 1.543, 19.298], [0.889, 2.106, 13.92], [9.527, 1.547, 19.29], [4.365, 7.923, 24.826], [6.492, 9.973, 14.971], [6.096, 2.93, 20.782], [2.611, 10.691, 23.079], [7.866, 10.41, 17.469], [4.299, 1.578, 21.188], [4.362, 6.555, 23.353], [0.946, 5.578, 19.415], [8.209, 9.742, 12.282], [0.17, 3.372, 16.281], [2.869, 10.589, 15.534], [4.343, 8.392, 16.542], [2.833, 5.49, 15.08], [2.969, 3.102, 16.586], [9.762, 9.467, 19.086], [6.116, 6.738, 19.287], [9.775, 9.615, 16.948], [9.366, 9.987, 14.941], [2.547, 8.164, 14.298], [8.17, 2.53, 16.862], [2.615, 6.83, 19.364], [9.704, 2.671, 17.513], [7.942, 9.442, 14.043], [6.027, 1.354, 19.496], [7.545, 6.19, 15.722], [9.078, 5.75, 15.226], [1.26, 5.562, 17.391], [1.729, 1.797, 15.642], [2.793, 4.899, 16.651], [7.467, 5.292, 17.268], [9.665, 4.04, 18.841], [4.588, 10.797, 17.772], [0.84, 9.338, 20.997], [7.923, 9.308, 20.937], [7.384, 7.838, 16.65], [2.703, 8.854, 15.812], [4.213, 10.864, 19.479]]}, "run_times": ["melt and quench of 2 cells with the learned potential PET-MAD, 64 runs (173 atoms): 3,303 to 6,552 s each on 4 vCPUs (AMD EPYC).", "r²SCAN relaxation, 128 runs (173 atoms): 122 to 1,024 s each on 16 vCPUs (AMD EPYC, Intel Xeon).", "HSE06 single point, 3 runs (173 atoms): 577 to 1,211 s each on 16 vCPUs (AMD EPYC, Intel Xeon)."]}